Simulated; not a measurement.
{"formula": "LiGd4CuO8", "space_group": "Cmmm", "property": "orbital make-up of the electronic states", "method": {"name": "r²SCAN, with Löwdin's projections of the states", "program": "our DFT code", "known_error": "In our tests on 61 crystals, our DFT code and VASP agreed within 0.05 eV on a centre and 1 point on a share nine times in ten, but another choice of orbitals often changes a share by 10 to 60% of itself, and typically moves a centre by 0.1 eV, or by 0.3 for an early metal's d and 0.7 for a metal's p."}, "notes": ["Our DFT code projects the states on free atoms' orbitals, made orthogonal by Löwdin's method, and our own script averages over energy, so counts and shares are approximate.", "A shell's centre is the mean energy of the middle 80% of its filled states, over all its element's atoms, and its marks are the means around their 10% and 90% points. Its count includes its share of the bonds, so a formally empty shell has one too.", "What a shell has below the lowest energy that is counted, as in the 2s bands of N, O and F, is left out, so its count can be short.", "r²SCAN puts Gd's filled 4f states about 3 eV too high, and its empty ones too low.", "Energies are from the valence-band top, and states are counted down to −12 eV. A shell may have gaps between its marks, so its centre is a mean and needn't be a level. Weight in a distant band can pull a mark far out, and the centre too.", "The shares of the highest filled and the lowest empty state are means over any states that are degenerate with them. Those within 0.3 eV can differ, since a flatter band nearby can outweigh that state.", "The rest of the states lies in shells that aren't named, such as most elements' outer s, or in no orbital, as between the atoms. Most metals' empty p shells aren't projected on, so their neighbours' counts and shares take in part of that weight.", "The d shell of Gd is wide enough to take in part of the neighbours' states, so its weight in the filled states can be too high.", "These states are calculated without spin–orbit coupling, which would split Gd 4f.", "The remaining notes are on the crystal's structure and ground state.", "r²SCAN can choose the wrong magnetic order, or give one to a crystal that really has none."], "values": {"filled_shells": {"Gd 5d": {"electrons_per_atom": 1.2, "centre_eV": -2.58, "lower_mark_eV": -4.1, "upper_mark_eV": -1.0}, "Gd 4f": {"electrons_per_atom": 7.1, "centre_eV": -2.26, "lower_mark_eV": -2.7, "upper_mark_eV": -1.5}, "Cu 3d": {"electrons_per_atom": 9.0, "centre_eV": -3.63, "lower_mark_eV": -5.2, "upper_mark_eV": -1.5}, "O 2p": {"electrons_per_atom": 4.9, "centre_eV": -2.11, "lower_mark_eV": -4.3, "upper_mark_eV": -0.6}}, "shares_within_0.3_eV_of_the_valence_band_top_percent": {"O 2p": 82, "Gd 4f": 13, "Gd 5d": 3, "Cu 3d": 1, "the rest": 2}, "shares_within_0.3_eV_of_the_conduction_band_bottom_percent": {"O 2p": 49, "Cu 3d": 38, "Gd 5d": 2, "the rest": 10}, "shares_of_the_highest_filled_state_percent": {"O 2p": 83, "Gd 4f": 14, "Gd 5d": 3, "the rest": 1}, "shares_of_the_lowest_empty_state_percent": {"O 2p": 44, "Cu 3d": 40, "Gd 5d": 3, "the rest": 12}}, "structure": {"cell": {"a": 5.479, "b": 11.816, "c": 5.479}, "sites": [["Li", "2a", 0, 0, 0], ["Gd", "4i", 0, 0.3511, 0], ["Gd", "4j", 0, 0.1494, 0.5], ["Cu", "2c", 0.5, 0, 0.5], ["O", "8m", 0.25, 0.25, 0.2491], ["O", "8o", 0.2617, 0, 0.262]], "relaxed_in": "r²SCAN", "starting_structure": "a calculated one, made by putting other elements into a structure from the Materials Project or the Crystallography Open Database and relaxing it with the learned potential PET-OMat"}, "ground_state": {"method": "r²SCAN", "program": "our DFT code", "energy_above_hull_meV_per_atom": 11, "magnetic_order": "antiferromagnetic"}, "notes_on_the_results": {"notes": ["The remaining notes are on the crystal's structure and ground state.", "At its size, the gap in r²SCAN is typically 20 to 40% too narrow, by our tests, and can be under half the real one."]}, "run_times": {"this_property": ["Our DFT code, r²SCAN single point with density of states (14 atoms, 6×6×6 k-mesh, 1,210-point k-mesh for the density of states, spin-polarised): 2.9 min on 16 vCPUs (Intel Xeon)."]}}